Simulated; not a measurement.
{"formula": "SrPtGa3", "space_group": "I4mm", "property": "electric field gradients and quadrupole couplings", "method": {"name": "r²SCAN", "program": "dft", "known_error": "These runs use's own PAW data, which differ from the ground state's."}, "notes": ["The gradients are for atoms at rest. Vzz is the tensor's principal value of largest size. A coupling is the size of eQVzz/h, for the isotope's tabulated quadrupole moment Q (Stone, IAEA, INDC(NDS)-0833, 2021). A site's number counts its element's sites in the structure's order.", "Spin–orbit coupling is left out, which can move the gradients at and beside Pt. In our tests it moved some heavy elements' by next to nothing, and Bi's in Bi₂Se₃ by over half.", "We haven't compared a gradient at Pt with measurement, so the known error doesn't cover it."], "caution": "Some of these results are doubtful; see the notes after them.", "structure": {"cell": {"a": 4.378, "c": 10.663}, "sites": [["Sr", "2a", 0, 0, 0], ["Pt", "2a", 0, 0, 0.3696], ["Ga", "2a", 0, 0, 0.6042], ["Ga", "4b", 0, 0.5, 0.2506]], "relaxed_in": "r²SCAN", "starting_structure": "a calculated one from the Alexandria database"}, "values": {"sites": {"Sr": {"Vzz_1e21_V_per_m2": 4.15, "asymmetry": 0.0, "isotope": "87Sr", "quadrupole_coupling_size_MHz": 30.6, "highest_NQR_line_MHz": 5.1}, "Pt": {"Vzz_1e21_V_per_m2": -3.72, "asymmetry": 0.0, "Vzz_axis": "along c (towards a neighbouring Ga)"}, "Ga1": {"Vzz_1e21_V_per_m2": -3.06, "asymmetry": 0.0, "isotope": "69Ga", "quadrupole_coupling_size_MHz": 12.7, "highest_NQR_line_MHz": 6.33}, "Ga2": {"Vzz_1e21_V_per_m2": 6.33, "asymmetry": 0.1, "isotope": "69Ga", "quadrupole_coupling_size_MHz": 26.2, "highest_NQR_line_MHz": 13.1}}}, "ground_state": {"method": "r²SCAN", "program": "dft", "energy_above_hull_meV_per_atom": 22, "magnetic_order": "none"}, "notes_on_the_results": {"notes": ["By Löwdin's projections in the DFT code, Pt's d orbitals hold 9.02 electrons, and dxy + dx²−y² − (dxz + dyz)/2 − dz² is +0.01, with z along the axis of Vzz. These counts move charge from anions to cations, so they compare only between sites with like neighbours, and to about 0.03 electron. A positive imbalance makes Vzz more positive, but uneven p orbitals, which aren't counted, often outweigh it.", "The gradient at Pt is what is left of large parts that cancel.", "At Sr, Ga1 and Ga2, a coarser mesh of k-points may change the gradient by up to a quarter, or by 0.04 × 10²¹ V/m² where it is small.", "The remaining notes are on the crystal's structure and ground state.", "The crystal lies 22 meV per atom above another structure of this formula, one built by analogy with a form of SrPdGa₃, in space group Cmcm."]}, "run_times": {"this_property": ["r²SCAN single point with electric field gradients (5 atoms, 4,000 k-points): 83 s on 4 vCPUs (Intel Xeon).", "r²SCAN single point with electric field gradients on a coarser k-mesh as a check (5 atoms, 1,944 k-points): 30 s on 4 vCPUs (Intel Xeon).", "r²SCAN single point (5 atoms, 864 k-points): 16 s on 4 vCPUs (AMD EPYC).", "Together these used 8.6 vCPU-minutes."]}}